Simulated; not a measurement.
{"formula": "Bi16O25", "space_group": "I-42m", "property": "infrared spectrum", "method": {"name": "PBEsol, from the harmonic vibrations at Γ and the Born charges", "program": "dft", "known_error": "In our tests of r²SCAN on 200 measured infrared and Raman lines of 41 crystals, half of the frequencies were within 1.6% and nine in ten within 7%, soft ones worst, but no intensity was compared with a measurement; none of those tests was on a magnet or was in PBEsol."}, "notes": ["By symmetry, the optical modes are 16A1 + 12B1, seen in Raman spectra alone; 18B2 + 30E, seen in both Raman and infrared spectra; and 14A2, seen in neither.", "Only a few kinds of bond are examined in naming a mode's motion, so it may also stretch others.", "The lines are at their harmonic, transverse frequencies, and a negative one is imaginary. Stability away from Γ wasn't calculated. Intensities are areas, averaged over directions and for a mole of the formula as it's written. A relative one has the largest as 100, and is null where symmetry forbids the line. Brackets give the direction of the field that is absorbed. Only the main shares of the kinetic energy are given.", "The values leave out spin–orbit coupling.", "The remaining notes are on the crystal's structure and ground state.", "Where the moments lie on non-metals, the gap in r²SCAN can be far narrower than a hybrid functional's.", "r²SCAN can choose the wrong magnetic order, or give one to a crystal that really has none."], "caution": "Some of these results are doubtful; see the notes after them.", "values": {"infrared_active_lines": 48, "strongest_line_cm-1": null}, "structure": {"cell": {"a": 11.036, "c": 11.213}, "sites": [["Bi", "8i", 0.124, 0.124, 0.3741], ["Bi", "8i", 0.1313, 0.1313, 0.8849], ["Bi", "16j", 0.1287, 0.371, 0.6296], ["O", "2a", 0, 0, 0], ["O", "8f", 0.2968, 0, 0], ["O", "8g", 0.3009, 0, 0.5], ["O", "8i", 0.2444, 0.2444, 0.2941], ["O", "8i", 0.2465, 0.2465, 0.5483], ["O", "16j", 0.0017, 0.1992, 0.7547]], "relaxed_in": "r²SCAN", "starting_structure": "a calculated one from the Materials Project"}, "ground_state": {"method": "r²SCAN", "program": "dft", "energy_above_hull_meV_per_atom": 45, "magnetic_order": "ferromagnetic"}, "notes_on_the_results": {"notes": ["In r²SCAN the gap is under 0.3 eV, so the crystal was relaxed again in PBEsol. These results are for that crystal, and the structure that is given is the one from which it began. The new cell is 2.8% smaller, and its gap on the k-mesh is 0.11 eV. In PBEsol the gap is only 0.10 eV, just under our limit of 0.1 eV, below which the response to a field may not be converged. So the spectrum's numbers are only as calculated, and the instability is unsure too. None but the number of lines counts as a value.", "The mode at 261i cm⁻¹ would give the strongest line if its frequency were real.", "The Born charges, as means over directions and each element's atoms, are 4.31 for Bi and −2.76 for O. A line's dipole needn't follow from the mean Born charges, since their principal values run from 2.10 to 7.40 for Bi and from −6.56 to 5.82 for O.", "An imaginary frequency means that in PBEsol the crystal would distort along that vibration. Moving the atoms along the vibration at 261i cm⁻¹ would lower the space group to Cm or C2, or further, depending on how its components are combined.", "The remaining notes are on the crystal's structure and ground state.", "The ground state's band edges weren't searched for again with spin–orbit coupling, so its gap with that may be too wide."]}, "run_times": {"this_property": ["PBEsol single point (41 atoms, 16 k-points, spin-polarised): 32 s on 4 vCPUs (AMD EPYC).", "PBEsol single point (41 atoms, 4×4×4 k-mesh, spin-polarised): 22 s on 16 vCPUs (AMD EPYC).", "PBEsol relaxation, 2 runs (41 atoms, spin-polarised): 34 s (4×4×4 k-mesh, 2 steps) and 44 s (3×3×3 k-mesh, 8 steps) on 16 vCPUs (AMD EPYC).", "PBEsol single point with band energies, 2 runs (41 atoms, 4×4×4 k-mesh, spin-polarised): 27 s (bands at 15 k-points) and 52 s (bands at 37 k-points) on 16 vCPUs (AMD EPYC).", "PBEsol DFPT Γ-point phonons, permittivity and Born charges with their ground state (41 atoms, 4×4×4 k-mesh, 8×8×8 k-mesh for the field's response in a reduced basis, spin-polarised): 2.2 h on 32 vCPUs (Intel Xeon).", "PBEsol DFPT permittivity and Born charges with their ground state (41 atoms, 256 k-points, further k-points of its own for the field's response, spin-polarised): 11 min on 16 vCPUs (AMD EPYC).", "Together these used 75 vCPU-hours."]}}